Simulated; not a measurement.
{"formula": "RuCuZnAl", "space_group": "Pmmm", "property": "plasma frequency and Fermi velocity", "method": {"name": "r²SCAN", "program": "The DFT code and BoltzTraP2 26.3.1", "known_error": "In our tests on 28 metals, its plasma frequencies missed the measured ones by 13% in the median and were mostly too high, most of all in the magnets Fe and FeSn, at 1.7 and 2.6 times the measured."}, "notes": ["BoltzTraP2 interpolated the bands from 624 irreducible k-points. The sums over the Fermi surface are at 300 K, without spin–orbit coupling. The plasma frequency is Drude's, unscreened. All electrons are taken to have one mean free path λ, which isn't calculated. Correlations that make electrons heavier are left out."], "structure": {"cell": {"a": 3.124, "b": 4.004, "c": 4.14}, "sites": [["Ru", "1a", 0, 0, 0], ["Cu", "1g", 0, 0.5, 0.5], ["Zn", "1d", 0.5, 0, 0.5], ["Al", "1f", 0.5, 0.5, 0]], "relaxed_in": "r²SCAN", "starting_structure": "a calculated one from the Alexandria database"}, "values": {"plasma_frequency_eV": 5.49, "rms_fermi_velocity_1e5_m_per_s": 6.92, "resistivity_times_mean_free_path_1e-16_ohm_m2": 12.2, "lowest_plasma_frequency_eV": 4.77, "highest_plasma_frequency_eV": 6.36, "resistivity_times_mean_free_path_along_best_axis_1e-16_ohm_m2": 9.94, "resistivity_times_mean_free_path_along_worst_axis_1e-16_ohm_m2": 15.5}, "ground_state": {"method": "r²SCAN", "program": "dft", "energy_above_hull_meV_per_atom": 58, "magnetic_order": "none"}, "notes_on_the_results": {"notes": ["The plasma frequency is 6.36 eV along b, 5.22 along c and 4.77 along a, with a root mean square of 5.49. On their own k-mesh, these sums have 0.31 states per eV and atom at the Fermi level.", "The resistivity times λ is 9.94 × 10⁻¹⁶ Ω m² along b, 12.3 along c and 15.5 along a, with a harmonic mean of 12.2."]}, "run_times": {"this_property": ["r²SCAN single point with band energies, 3 runs (4 atoms, 882 k-points): from 11 s (bands at 246 k-points) to 16 s (bands at 624 k-points) on 4 vCPUs (AMD EPYC), summing to 42 s.", "BoltzTraP2, band interpolation and Boltzmann transport, 2 runs (4 atoms, 3 bands): 5 s (246 irreducible k-points) and 6 s (624 irreducible k-points) on 4 vCPUs (AMD EPYC).", "Together these used 3.5 vCPU-minutes."]}}